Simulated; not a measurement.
{"formula": "MgGaSi", "space_group": "Pnma", "property": "electric field gradients and quadrupole couplings", "method": {"name": "r²SCAN", "program": "dft", "known_error": "In our tests on 74 crystals, 83 quadrupole couplings of various elements lay typically 10% from the measured ones, and within 25% four times in five, though small ones can be far off."}, "notes": ["The gradients are for atoms at rest. Vzz is the tensor's principal value of largest size. A coupling is the size of eQVzz/h, for the isotope's tabulated quadrupole moment Q (Stone, IAEA, INDC(NDS)-0833, 2021)."], "caution": "Some of these results are doubtful; see the notes after them.", "values": {"sites": {"Mg": {"Vzz_1e21_V_per_m2": 0.5, "asymmetry": 0.33, "isotope": "25Mg", "quadrupole_coupling_size_MHz": 2.39, "highest_NQR_line_MHz": 0.704}, "Ga": {"Vzz_1e21_V_per_m2": -1.96, "asymmetry": 0.93, "Vzz_axis": "towards a neighbouring Si", "isotope": "69Ga", "quadrupole_coupling_size_MHz": 8.1, "highest_NQR_line_MHz": 4.6}, "Si": {"Vzz_1e21_V_per_m2": 2.42, "asymmetry": 0.84}}}, "structure": {"cell": {"a": 6.479, "b": 4.026, "c": 8.224}, "sites": [["Mg", "4c", 0.0246, 0.25, 0.1701], ["Ga", "4c", 0.1573, 0.25, 0.5897], ["Si", "4c", 0.2707, 0.25, 0.891]], "relaxed_in": "r²SCAN", "starting_structure": "a calculated one from the Alexandria database"}, "ground_state": {"method": "r²SCAN", "program": "dft", "energy_above_hull_meV_per_atom": 137, "magnetic_order": "none"}, "notes_on_the_results": {"notes": ["At Ga, a coarser mesh of k-points changes the gradient by 6%.", "By Löwdin's projections, Ga's p orbital along the axis of Vzz holds 0.80 electrons, and the two across it 0.77 each on average. These counts move charge from anions to cations, so they compare only between sites with like neighbours, and to about 0.03 electron. In our tests an imbalance of under 0.2 electron followed the gradient poorly.", "At Mg and Si, a coarser mesh of k-points may change the gradient by up to a quarter, or by 0.04 × 10²¹ V/m² where it is small.", "Where the asymmetry is near 1, Vzz's sign and axis say little."]}, "run_times": {"this_property": ["r²SCAN single point with electric field gradients, 2 runs (12 atoms): 7 s (420 k-points) and 24 s (864 k-points) on 16 vCPUs (Intel Xeon).", "r²SCAN single point (12 atoms, 400 k-points): 46 s on 4 vCPUs (Intel Xeon).", "Together these used 11 vCPU-minutes."]}}